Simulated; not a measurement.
{"formula": "MnSbS2", "space_group": "R-3m", "property": "relaxed structure and formation energy", "method": {"name": "r²SCAN", "program": "dft", "known_error": "On magnetic metals in our tests, it missed measured formation enthalpies by 0.08 eV per atom and volumes by 2% on average. Its competing phases and elements may have used any of our builds. Put on one zero, their energies agreed within 0.13 meV per atom in nine of ten, but about one magnetic run in fifty ended in another state."}, "notes": ["A learned potential took the relaxation's first steps, and DFT finished it. No distortion of lower symmetry was looked for, except any that an order of spins or orbitals brings, so the crystal may be unstable against one.", "The values with spin–orbit coupling rest on a further run, with no atom moved and the spins started along c. All the others leave it out.", "The hull is built from a list of measured and predicted phases of these elements, in the same method. Most of those were relaxed by a learned potential and then loosely by DFT, which in a few left the potential's cell as it was.", "In our tests the cohesive energies of 22 transition metals missed by 0.4 eV per atom on average, and a compound carries its elements' errors in proportion.", "The states at the Fermi level are averaged over about 0.1 eV.", "Our list of phases has no other structure of this formula, so none was compared.", "Without a U, r²SCAN can turn an insulating sulfide or selenide with moments into a metal, as r²SCAN did GaV₄S₈ in our tests, though most such metals had no gap in HSE06 either.", "r²SCAN can give a metal moments that are too large, or that the real one lacks, and can choose the wrong order."], "structure": {"cell": {"a": 3.503, "c": 24.198}, "sites": [["Mn", "3a", 0, 0, 0], ["Sb", "3b", 0, 0, 0.5], ["S", "6c", 0, 0, 0.3889]], "relaxed_in": "r²SCAN", "before_relaxation": {"source": "a calculated one from the Alexandria database", "space_group": "R-3m", "cell": {"a": 3.361, "c": 24.273}, "sites": [["Mn", "3a", 0, 0, 0], ["Sb", "3b", 0, 0, 0.5], ["S", "6c", 0, 0, 0.3862]]}}, "values": {"formation_energy_eV_per_atom": -0.543, "energy_above_hull_meV_per_atom": 144, "cohesive_energy_eV_per_atom": 3.46, "band_gap_eV": 0.0, "states_at_fermi_level_per_eV_per_atom": 0.47, "unenhanced_sommerfeld_coefficient_mJ_per_K2_per_mol_of_atoms": 1.1, "density_g_per_cm3": 4.67, "volume_Å3_per_atom": 21.43, "magnetic_order": "ferromagnetic", "kind_of_order_is_decided_in_this_method": true, "net_moment_μB_per_formula_unit": 4.05, "formation_energy_with_spin_orbit_eV_per_atom": -0.541, "band_gap_with_spin_orbit_eV": 0.0, "states_at_fermi_level_with_spin_orbit_per_eV_per_atom": 0.47, "dimensions_of_bonding": 3, "is_polar": false, "nearest_neighbours_Å": {"Mn–S": 2.43, "Sb–S": 2.69}, "neighbours": {"Mn": "6 S at 2.43 Å [MnS₆ octahedron]", "Sb": "2 S at 2.69 Å (180° apart)", "S": "3 Mn at 2.43 Å and 1 Sb at 2.69 Å"}, "shortest_distances_of_other_pairs_Å": {"Mn–Mn": 3.5, "Sb–Sb": 3.5}, "lowest_mixture_of_other_formulas": [{"formula": "MnS", "space_group": "F-43m", "share_of_atoms": 0.5, "formation_energy_eV_per_atom": -1.12, "structure_is_from": "the Materials Project"}, {"formula": "Sb2S3", "space_group": "Pnma", "share_of_atoms": 0.417, "formation_energy_eV_per_atom": -0.304, "structure_is_from": "the Materials Project"}, {"formula": "Sb", "share_of_atoms": 0.083}], "energy_above_that_mixture_meV_per_atom": 144}, "notes_on_the_results": {"notes": ["Through its 6 S, Mn shares edges with 6 Mn. That count leaves out Sb.", "The formation energy is relative to antiferromagnetic δ-Mn (lower in r²SCAN than its usual form), rhombohedral Sb and orthorhombic S₈.", "The MnS in the mixture lies 45 meV per atom below its usual form, which is in space group Fm-3m (COD 9008675)."]}, "run_times": {"relaxation_and_ground_state": ["The learned potential PET-OMat, first guess at the structure, which DFT may not use (4 atoms): 11 s on 4 vCPUs (AMD EPYC).", "r²SCAN single point, 10 runs (spin-polarised): from 5 s (4 atoms, 256 k-points, light settings) to 15 s (4 atoms, 1,600 k-points, light settings) on 4 vCPUs (AMD EPYC), summing to 96 s.", "r²SCAN single point, 9 runs (spin-polarised): from 7 s (8 atoms, 392 k-points, light settings) to 39 s (16 atoms, 784 k-points) on 16 vCPUs, summing to 2.2 min.", "r²SCAN relaxation (4 atoms, 578 k-points, spin-polarised, 7 steps): 19 s on 4 vCPUs (AMD EPYC).", "r²SCAN relaxation, 4 runs (spin-polarised): from 6 s (16 atoms, 121 k-points, 4 steps) to 24 s (4 atoms, 3,136 k-points, 4 steps) on 16 vCPUs, summing to 58 s.", "r²SCAN single point with band energies (4 atoms, 3,136 k-points, bands at 267 k-points, spin-polarised): 16 s on 16 vCPUs (AMD EPYC).", "r²SCAN single point with density of states (4 atoms, 2,000 k-points, spin-polarised): 13 s on 16 vCPUs (AMD EPYC).", "r²SCAN+SOC single point with density of states (4 atoms, 2,000 k-points): 21 s on 16 vCPUs (AMD EPYC).", "Together these used 72 vCPU-minutes."]}}